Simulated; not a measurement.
{"formula": "MgMnTeO6", "space_group": "P-31c", "property": "lattice thermal conductivity", "of": {"temperature_K": 300}, "method": {"name": "the phonons' Boltzmann equation with three-phonon, four-phonon and isotope scattering but none by spins, and wave-like tunnelling between branches, on forces from r²SCAN+U", "program": "The DFT code, phono3py 4.13 and FourPhonon 1.3, with our own scripts for the force constants", "known_error": "In our test of r²SCAN near 300 K on 44 crystals that are bonded in three dimensions, it lay typically 13% above single crystals' measured values and 50% above polycrystals', and one in ten was off by a factor of 2. None of those was a metal or a magnet, or held hydrogen."}, "notes": ["The conductivity is a mean over directions, for the perfect lattice as it is at 0 K, whether or not that survives to this temperature.", "The force constants were fitted to the forces in 40 randomly displaced supercells, with Born charges found by perturbation theory with PBEsol+U, on the crystal as relaxed in that, with a U of 3.9 eV on Mn.", "The strongest bonds set the cubic forces' share, which says little of a loosely held atom.", "The carriers' medians are weighted by the heat that each mode carries, and that of the free path needn't be the product of the other two. These medians follow whichever modes still carry the heat, so more scattering can raise them.", "The carriers' speed along a direction is only its part that way, and the figures that name no direction are of the mean.", "Branches are counted from the lowest at each wavevector.", "The phonons' mesh has 405 wavevectors, and a listed mode's share of the heat is that of all its equivalent wavevectors together. The modes nearest Γ also stand for the longer waves that the mesh misses, so their shares, and those of the lowest frequencies, depend on the mesh.", "Tunnelling between branches is in the conductivity, and is left out of the shares of the heat and of the medians.", "The crystal is taken as perfectly ordered, and any mixing of its elements on one kind of site, as in a solid solution, would usually lower the conductivity, and greatly if their masses differ widely.", "The heat capacity and the diffusivity too are the vibrations' alone.", "Wavevectors q are in the reciprocal axes of the conventional cell.", "The values leave out spin–orbit coupling.", "The remaining notes are on the crystal's structure and ground state.", "In our tests on oxides, the gap in r²SCAN with a U missed measured ones by 0.5 eV on average, and was about as often too wide as too narrow.", "r²SCAN+U can choose the wrong magnetic order, or give one to a crystal that really has none."], "values": {"conductivity_W_per_m_K": 14, "conductivity_by_axis_W_per_m_K": {"a": 17, "b": 17, "c": 6.5}, "isotopically_pure_conductivity_W_per_m_K": 14, "conductivity_in_100_nm_grains_W_per_m_K": 8.1, "conductivity_by_axis_within_one_100_nm_grain_W_per_m_K": {"a": 10, "b": 10, "c": 4.2}, "frequency_below_which_heat_is_carried_in_100_nm_grains_cm-1": {"50%": 115, "90%": 270}, "percent_of_heat_by_the_lowest_three_branches_in_100_nm_grains": 47, "lattice_thermal_diffusivity_mm2_per_s": 5.0, "isochoric_heat_capacity_MJ_per_m3_K": 2.7, "heat_carriers": {"median_free_path_nm": 52, "median_speed_km_per_s": 3.7, "median_lifetime_ps": 11, "percent_of_heat_capacity_that_carries_half_the_heat": 1.2}, "heat_carriers_along_the_best_direction": {"median_speed_km_per_s": 3.2, "median_lifetime_ps": 11, "percent_of_heat_capacity_that_carries_half_the_heat": 0.69}, "heat_carriers_along_the_worst_direction": {"median_speed_km_per_s": 2.3, "median_lifetime_ps": 14, "percent_of_heat_capacity_that_carries_half_the_heat": 0.5}, "frequency_below_which_heat_is_carried_cm-1": {"50%": 94, "90%": 187}, "percent_of_heat_by_frequency_cm-1": {"0 to 50": 16, "50 to 100": 39, "100 to 150": 24, "150 to 200": 13, "200 to 250": 1, "250 to 300": 2, "over 300": 5}, "percent_of_heat_by_branch": {"1": 12, "2": 27, "3": 20, "4": 7, "5": 15, "6": 8, "7 to 54": 11}, "modes_that_carry_the_most_heat": [{"branch": 3, "at": "q = (1/9, 0, 0)", "equivalent_wavevectors": 6, "frequency_cm-1": 67, "speed_km_per_s": 7.7, "lifetime_ps": 35, "percent_of_heat": 9.1}, {"branch": 2, "at": "q = (1/9, 0, 0)", "equivalent_wavevectors": 6, "frequency_cm-1": 38, "speed_km_per_s": 4.2, "lifetime_ps": 98, "percent_of_heat": 8.0}, {"branch": 3, "at": "q = (1/9, 0, 1/5)", "equivalent_wavevectors": 12, "frequency_cm-1": 75, "speed_km_per_s": 6.8, "lifetime_ps": 14, "percent_of_heat": 4.6}, {"branch": 1, "at": "q = (1/9, 0, 1/5)", "equivalent_wavevectors": 12, "frequency_cm-1": 43, "speed_km_per_s": 3.7, "lifetime_ps": 29, "percent_of_heat": 3.0}, {"branch": 2, "at": "q = (1/9, 0, 2/5)", "equivalent_wavevectors": 12, "frequency_cm-1": 65, "speed_km_per_s": 3.5, "lifetime_ps": 38, "percent_of_heat": 2.8}, {"branch": 2, "at": "q = (2/9, −1/9, 1/5)", "equivalent_wavevectors": 6, "frequency_cm-1": 70, "speed_km_per_s": 3.9, "lifetime_ps": 56, "percent_of_heat": 2.6}, {"branch": 5, "at": "q = (2/9, 0, 1/5)", "equivalent_wavevectors": 12, "frequency_cm-1": 132, "speed_km_per_s": 6.4, "lifetime_ps": 11, "percent_of_heat": 2.5}, {"branch": 2, "at": "q = (1/9, 0, 1/5)", "equivalent_wavevectors": 12, "frequency_cm-1": 45, "speed_km_per_s": 4.0, "lifetime_ps": 17, "percent_of_heat": 2.0}], "heat_capacity_weighted_anharmonic_linewidth_percent_of_frequency": 0.97, "cubic_forces_at_classical_thermal_displacements_percent_of_harmonic": 12, "four_phonon_percent_of_heat_carrying_phonons_scattering": 4, "tunnelling_percent_of_conductivity": 2}, "structure": {"cell": {"a": 4.971, "c": 9.061}, "sites": [["Mg", "2b", 0, 0, 0], ["Mn", "2c", "1/3", "2/3", 0.25], ["Te", "2d", "2/3", "1/3", 0.25], ["O", "12i", 0.0038, 0.3579, 0.1351]], "relaxed_in": "r²SCAN+U (U = 1.7 eV on Mn)", "starting_structure": "a calculated one from the Alexandria database"}, "ground_state": {"method": "r²SCAN+U", "program": "dft", "energy_above_hull_meV_per_atom": 0, "magnetic_order": "antiferromagnetic"}, "notes_on_the_results": {"notes": ["The forces are those of the antiferromagnetic state that was calculated, at 0 K. Its spins then have less symmetry than the crystal, so the fit averages the force constants over their domains, and misses the harmonic forces by 0.9%. Heat that the spins carry is left out, and so is their scattering of phonons. That scattering would lower the lattice's part, above all where the spins are disordered. In our test at 300 K, MnF₂, MnO and MnTe, and NiO and Fe₂O₃ with a U, came out at 0.7 to 1.4 times their measured conductivities, but Cr₂O₃ at 3.4 times.", "The conductivity would be 4% higher without four-phonon scattering, and unchanged in the relaxation-time approximation.", "Our own correction for the longest sound waves, which phono3py's mesh samples poorly, gives 13% of the conductivity.", "The grains' walls are taken to scatter every phonon. The conductivity in grains includes 0.28 W/(m K) of tunnelling, which was calculated again with the walls' scattering added to the modes' widths. The values by axis within one grain include tunnelling.", "By the fitted force constants, the lowest optical mode at Γ is 87 cm⁻¹, moving the atoms mostly perpendicular to c, with 49% of its kinetic energy on Te, 31% on O and 20% on Mn; and the lowest mode of the waves that double the cell, at A, is 58 cm⁻¹, moving the atoms mostly perpendicular to c, with 45% of its kinetic energy on Te, 31% on O and 19% on Mn. A mode can be low because its atoms are heavy, so these shares needn't show which atom is held most loosely.", "A separate calculation of its harmonic spectrum, by frozen waves, found no imaginary mode at its own wavevectors."]}, "run_times": {"this_property": ["Drawing of randomly displaced supercells: 3 s on 4 vCPUs (AMD EPYC).", "r²SCAN+U single point, 44 runs (spin-polarised): from 22 s (180 atoms, 1 k-point) to 73 s (180 atoms, 4 k-points) on 16 vCPUs (AMD EPYC), summing to 31 min.", "PBEsol+U single point (36 atoms, 24 k-points, spin-polarised): 19 s on 4 vCPUs (AMD EPYC).", "PBEsol+U single point (36 atoms, 96 k-points, spin-polarised): 17 s on 16 vCPUs (AMD EPYC).", "PBEsol+U relaxation (36 atoms, 24 k-points, spin-polarised, 6 steps): 13 s on 16 vCPUs (AMD EPYC).", "PBEsol+U single point with band energies, 3 runs (36 atoms, 96 k-points, spin-polarised): from 22 s (bands at 10 k-points) to 40 s (bands at 71 k-points) on 16 vCPUs (AMD EPYC), summing to 97 s.", "PBEsol+U DFPT permittivity and Born charges with their ground state (36 atoms, 54 k-points, further k-points of its own for the field's response, spin-polarised): 83 s on 16 vCPUs (AMD EPYC).", "phono3py and FourPhonon, phonon Boltzmann transport with three-phonon scattering and randomly sampled four-phonon processes, after a fit of force constants to given forces (18 atoms, 405 three-phonon q-points): 4.2 min on 16 vCPUs (AMD EPYC).", "Together these used 10 vCPU-hours."]}}